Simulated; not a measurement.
{"series": "Core levels after adsorption of SiHMe3 on bare oxides", "what_changes": "the oxide", "about": "These values are gathered from the members' own records, and the series may have further members that aren't given here. A pair of members is compared in the methods that have both. The methods disagree on it if two put it in opposite orders, each by more than any stated margin, and it's otherwise too close to tell if one is within that margin. Signs are counted likewise. A percentage is null where the mean size is within the margin. Agreement between methods doesn't show that they're right.", "quantities": [{"quantity": "Si 2p3/2 binding energy from the clean face's vacuum level, in eV", "methods_and_checks": ["Plane-wave PAW DFT in VASP 6.6.1, as the difference of total energies with and without a core hole, corrected on a surface for the hole's periodic images. Each functional takes the same structure, which r²SCAN+rVV10 in our DFT code relaxed, mostly from a learned potential's proposal. Each element's binding energies are tied to one measured line, so the functionals' agreement on their size shows little, and it's their changes between members that test them. The runs have a frozen core, and on our test molecules r²SCAN's 2p shifts of Al, Si, P and S were on average 6 to 7% larger than all-electron PySCF's, by up to 0.6 eV, and some metals' were off by as large a share or more. A small shift whose initial- and final-state parts nearly cancel can be off by a larger one. A member with unlike atoms of an element gives the sort that its note names. Unless the quantity names an element, that atom can be of another element from one member to the next, as the one that binds comes first. Outside metals each face has its own zero, its vacuum level, so a change of binding energy between faces includes that of their potentials, and spectra wouldn't show it as it stands. Members can differ in their site and coverage, and their own records have the known errors."], "members": [{"member": "bare α-Al₂O₃(0001)", "note": "2p3/2 of Si in SiHMe3, bonded to H and 3 C; its sort is unchecked against measurements", "r²SCAN": 106.33, "HSE06": 106.38, "PBEsol": 106.29}, {"member": "bare anatase TiO₂(101)", "note": "2p3/2 of Si in SiHMe3, bonded to H and 3 C; its sort is unchecked against measurements", "r²SCAN": 105.84, "HSE06": 105.92, "PBEsol": 105.78}, {"member": "bare monoclinic ZrO₂(-111)", "note": "2p3/2 of Si in SiHMe3, bonded to H and 3 C; its sort is unchecked against measurements", "r²SCAN": 105.9, "HSE06": 105.96, "PBEsol": 105.85}, {"member": "bare monoclinic HfO₂(-111)", "note": "2p3/2 of Si in SiHMe3, bonded to H and 3 C; its sort is unchecked against measurements", "r²SCAN": 106.03, "HSE06": 106.07, "PBEsol": 105.98}], "agreement": {"margin": 0.1, "all methods": {"on_each_member's_sign": {"agree": 4, "disagree": 0}, "on_each_pair's_order": {"agree": 5, "disagree": 0, "too_close_to_tell": 1}}, "HSE06 against r²SCAN": {"on_each_member's_sign": {"agree": 4, "disagree": 0}, "on_each_pair's_order": {"agree": 5, "disagree": 0, "too_close_to_tell": 1}, "mean_difference": 0.0575, "mean_absolute_difference_as_percent_of_the_mean_size": 0.1, "mean_absolute_difference_in_changes_between_members_as_percent_of_their_mean_size": 8.1}, "PBEsol against r²SCAN": {"on_each_member's_sign": {"agree": 4, "disagree": 0}, "on_each_pair's_order": {"agree": 5, "disagree": 0, "too_close_to_tell": 1}, "mean_difference": -0.05, "mean_absolute_difference_as_percent_of_the_mean_size": 0.0, "mean_absolute_difference_in_changes_between_members_as_percent_of_their_mean_size": 3.8}}}, {"quantity": "shift from free SiHMe3's Si bonded to H and 3 C, in eV", "methods_and_checks": ["Plane-wave PAW DFT in VASP 6.6.1, as the difference of total energies with and without a core hole, corrected on a surface for the hole's periodic images. Each functional takes the same structure, which r²SCAN+rVV10 in our DFT code relaxed, mostly from a learned potential's proposal. Each element's binding energies are tied to one measured line, so the functionals' agreement on their size shows little, and it's their changes between members that test them. The runs have a frozen core, and on our test molecules r²SCAN's 2p shifts of Al, Si, P and S were on average 6 to 7% larger than all-electron PySCF's, by up to 0.6 eV, and some metals' were off by as large a share or more. A small shift whose initial- and final-state parts nearly cancel can be off by a larger one. A member with unlike atoms of an element gives the sort that its note names. Unless the quantity names an element, that atom can be of another element from one member to the next, as the one that binds comes first. Outside metals each face has its own zero, its vacuum level, so a change of binding energy between faces includes that of their potentials, and spectra wouldn't show it as it stands. Members can differ in their site and coverage, and their own records have the known errors."], "members": [{"member": "bare α-Al₂O₃(0001)", "note": "2p3/2 of Si in SiHMe3, bonded to H and 3 C; counted from free SiHMe3's Si bonded to H and 3 C; its sort is unchecked against measurements", "r²SCAN": 0.37, "HSE06": 0.4, "PBEsol": 0.29}, {"member": "bare anatase TiO₂(101)", "note": "2p3/2 of Si in SiHMe3, bonded to H and 3 C; counted from free SiHMe3's Si bonded to H and 3 C; its sort is unchecked against measurements", "r²SCAN": -0.13, "HSE06": -0.06, "PBEsol": -0.21}, {"member": "bare monoclinic ZrO₂(-111)", "note": "2p3/2 of Si in SiHMe3, bonded to H and 3 C; counted from free SiHMe3's Si bonded to H and 3 C; its sort is unchecked against measurements", "r²SCAN": -0.07, "HSE06": -0.03, "PBEsol": -0.14}, {"member": "bare monoclinic HfO₂(-111)", "note": "2p3/2 of Si in SiHMe3, bonded to H and 3 C; counted from free SiHMe3's Si bonded to H and 3 C; its sort is unchecked against measurements", "r²SCAN": 0.06, "HSE06": 0.09, "PBEsol": -0.02}], "agreement": {"margin": 0.1, "all methods": {"on_each_member's_sign": {"agree": 1, "disagree": 0, "too_close_to_tell": 3}, "on_each_pair's_order": {"agree": 5, "disagree": 0, "too_close_to_tell": 1}}, "HSE06 against r²SCAN": {"on_each_member's_sign": {"agree": 1, "disagree": 0, "too_close_to_tell": 3}, "on_each_pair's_order": {"agree": 5, "disagree": 0, "too_close_to_tell": 1}, "mean_difference": 0.0425, "mean_absolute_difference_as_percent_of_the_mean_size": 27.0, "mean_absolute_difference_in_changes_between_members_as_percent_of_their_mean_size": 8.0}, "PBEsol against r²SCAN": {"on_each_member's_sign": {"agree": 2, "disagree": 0, "too_close_to_tell": 2}, "on_each_pair's_order": {"agree": 5, "disagree": 0, "too_close_to_tell": 1}, "mean_difference": -0.0775, "mean_absolute_difference_as_percent_of_the_mean_size": 49.2, "mean_absolute_difference_in_changes_between_members_as_percent_of_their_mean_size": 1.8}}}, {"quantity": "C 1s binding energy from the clean face's vacuum level, in eV", "methods_and_checks": ["Plane-wave PAW DFT in VASP 6.6.1, as the difference of total energies with and without a core hole, corrected on a surface for the hole's periodic images. Each functional takes the same structure, which r²SCAN+rVV10 in our DFT code relaxed, mostly from a learned potential's proposal. Each element's binding energies are tied to one measured line, so the functionals' agreement on their size shows little, and it's their changes between members that test them. The runs have a frozen core, and on our test molecules r²SCAN's 2p shifts of Al, Si, P and S were on average 6 to 7% larger than all-electron PySCF's, by up to 0.6 eV, and some metals' were off by as large a share or more. A small shift whose initial- and final-state parts nearly cancel can be off by a larger one. A member with unlike atoms of an element gives the sort that its note names. Unless the quantity names an element, that atom can be of another element from one member to the next, as the one that binds comes first. Outside metals each face has its own zero, its vacuum level, so a change of binding energy between faces includes that of their potentials, and spectra wouldn't show it as it stands. Members can differ in their site and coverage, and their own records have the known errors."], "members": [{"member": "bare α-Al₂O₃(0001)", "note": "1s of C in SiHMe3, bonded to 3 H and Si; its sort is unchecked against measurements", "r²SCAN": 289.61, "HSE06": 289.63, "PBEsol": 289.62}, {"member": "bare anatase TiO₂(101)", "note": "1s of C in SiHMe3, bonded to 3 H and Si; its sort is unchecked against measurements", "r²SCAN": 289.66, "HSE06": 289.73, "PBEsol": 289.67}, {"member": "bare monoclinic ZrO₂(-111)", "note": "1s of C in SiHMe3, bonded to 3 H and Si; its sort is unchecked against measurements", "r²SCAN": 289.68, "HSE06": 289.73, "PBEsol": 289.7}, {"member": "bare monoclinic HfO₂(-111)", "note": "1s of C in SiHMe3, bonded to 3 H and Si; its sort is unchecked against measurements", "r²SCAN": 289.75, "HSE06": 289.78, "PBEsol": 289.76}], "agreement": {"margin": 0.1, "all methods": {"on_each_member's_sign": {"agree": 4, "disagree": 0}, "on_each_pair's_order": {"agree": 1, "disagree": 0, "too_close_to_tell": 5}}, "HSE06 against r²SCAN": {"on_each_member's_sign": {"agree": 4, "disagree": 0}, "on_each_pair's_order": {"agree": 1, "disagree": 0, "too_close_to_tell": 5}, "mean_difference": 0.0425, "mean_absolute_difference_as_percent_of_the_mean_size": 0.0, "mean_absolute_difference_in_changes_between_members_as_percent_of_their_mean_size": null}, "PBEsol against r²SCAN": {"on_each_member's_sign": {"agree": 4, "disagree": 0}, "on_each_pair's_order": {"agree": 1, "disagree": 0, "too_close_to_tell": 5}, "mean_difference": 0.0125, "mean_absolute_difference_as_percent_of_the_mean_size": 0.0, "mean_absolute_difference_in_changes_between_members_as_percent_of_their_mean_size": null}}}, {"quantity": "shift from free SiHMe3's C bonded to 3 H and Si, in eV", "methods_and_checks": ["Plane-wave PAW DFT in VASP 6.6.1, as the difference of total energies with and without a core hole, corrected on a surface for the hole's periodic images. Each functional takes the same structure, which r²SCAN+rVV10 in our DFT code relaxed, mostly from a learned potential's proposal. Each element's binding energies are tied to one measured line, so the functionals' agreement on their size shows little, and it's their changes between members that test them. The runs have a frozen core, and on our test molecules r²SCAN's 2p shifts of Al, Si, P and S were on average 6 to 7% larger than all-electron PySCF's, by up to 0.6 eV, and some metals' were off by as large a share or more. A small shift whose initial- and final-state parts nearly cancel can be off by a larger one. A member with unlike atoms of an element gives the sort that its note names. Unless the quantity names an element, that atom can be of another element from one member to the next, as the one that binds comes first. Outside metals each face has its own zero, its vacuum level, so a change of binding energy between faces includes that of their potentials, and spectra wouldn't show it as it stands. Members can differ in their site and coverage, and their own records have the known errors."], "members": [{"member": "bare α-Al₂O₃(0001)", "note": "1s of C in SiHMe3, bonded to 3 H and Si; counted from free SiHMe3's C bonded to 3 H and Si; its sort is unchecked against measurements", "r²SCAN": -0.31, "HSE06": -0.31, "PBEsol": -0.36}, {"member": "bare anatase TiO₂(101)", "note": "1s of C in SiHMe3, bonded to 3 H and Si; counted from free SiHMe3's C bonded to 3 H and Si; its sort is unchecked against measurements", "r²SCAN": -0.26, "HSE06": -0.21, "PBEsol": -0.32}, {"member": "bare monoclinic ZrO₂(-111)", "note": "1s of C in SiHMe3, bonded to 3 H and Si; counted from free SiHMe3's C bonded to 3 H and Si; its sort is unchecked against measurements", "r²SCAN": -0.24, "HSE06": -0.21, "PBEsol": -0.28}, {"member": "bare monoclinic HfO₂(-111)", "note": "1s of C in SiHMe3, bonded to 3 H and Si; counted from free SiHMe3's C bonded to 3 H and Si; its sort is unchecked against measurements", "r²SCAN": -0.17, "HSE06": -0.15, "PBEsol": -0.22}], "agreement": {"margin": 0.1, "all methods": {"on_each_member's_sign": {"agree": 4, "disagree": 0}, "on_each_pair's_order": {"agree": 1, "disagree": 0, "too_close_to_tell": 5}}, "HSE06 against r²SCAN": {"on_each_member's_sign": {"agree": 4, "disagree": 0}, "on_each_pair's_order": {"agree": 1, "disagree": 0, "too_close_to_tell": 5}, "mean_difference": 0.025, "mean_absolute_difference_as_percent_of_the_mean_size": 10.2, "mean_absolute_difference_in_changes_between_members_as_percent_of_their_mean_size": null}, "PBEsol against r²SCAN": {"on_each_member's_sign": {"agree": 4, "disagree": 0}, "on_each_pair's_order": {"agree": 1, "disagree": 0, "too_close_to_tell": 5}, "mean_difference": -0.05, "mean_absolute_difference_as_percent_of_the_mean_size": 20.4, "mean_absolute_difference_in_changes_between_members_as_percent_of_their_mean_size": null}}}, {"quantity": "shift from the substrate's own line, of a surface atom that the species has changed, in eV", "methods_and_checks": ["Plane-wave PAW DFT in VASP 6.6.1, as the difference of total energies with and without a core hole, corrected on a surface for the hole's periodic images. Each functional takes the same structure, which r²SCAN+rVV10 in our DFT code relaxed, mostly from a learned potential's proposal. Each element's binding energies are tied to one measured line, so the functionals' agreement on their size shows little, and it's their changes between members that test them. The runs have a frozen core, and on our test molecules r²SCAN's 2p shifts of Al, Si, P and S were on average 6 to 7% larger than all-electron PySCF's, by up to 0.6 eV, and some metals' were off by as large a share or more. A small shift whose initial- and final-state parts nearly cancel can be off by a larger one. A member with unlike atoms of an element gives the sort that its note names. Unless the quantity names an element, that atom can be of another element from one member to the next, as the one that binds comes first. Outside metals each face has its own zero, its vacuum level, so a change of binding energy between faces includes that of their potentials, and spectra wouldn't show it as it stands. Members can differ in their site and coverage, and their own records have the known errors."], "members": [{"member": "bare α-Al₂O₃(0001)", "note": "2p3/2 of surface Al bonded to 3 O and H; its sort is unchecked against measurements", "r²SCAN": -0.14, "HSE06": -0.06, "PBEsol": -0.05}, {"member": "bare anatase TiO₂(101)", "note": "2p3/2 of surface Ti bonded to 5 O and H; its sort is unchecked against measurements", "r²SCAN": -0.12, "HSE06": -0.17, "PBEsol": -0.12}, {"member": "bare monoclinic ZrO₂(-111)", "note": "3d5/2 of surface Zr bonded to 6 O and H; its sort is unchecked against measurements", "r²SCAN": -0.01, "HSE06": 0.0, "PBEsol": -0.02}, {"member": "bare monoclinic HfO₂(-111)", "note": "4f7/2 of surface Hf bonded to 6 O and H; its sort is unchecked against measurements", "r²SCAN": 0.05, "HSE06": 0.07, "PBEsol": 0.03}], "agreement": {"margin": 0.1, "all methods": {"on_each_member's_sign": {"agree": 1, "disagree": 0, "too_close_to_tell": 3}, "on_each_pair's_order": {"agree": 1, "disagree": 0, "too_close_to_tell": 5}}, "HSE06 against r²SCAN": {"on_each_member's_sign": {"agree": 1, "disagree": 0, "too_close_to_tell": 3}, "on_each_pair's_order": {"agree": 3, "disagree": 0, "too_close_to_tell": 3}, "mean_difference": 0.015, "mean_absolute_difference_as_percent_of_the_mean_size": null, "mean_absolute_difference_in_changes_between_members_as_percent_of_their_mean_size": 58.8}, "PBEsol against r²SCAN": {"on_each_member's_sign": {"agree": 1, "disagree": 0, "too_close_to_tell": 3}, "on_each_pair's_order": {"agree": 1, "disagree": 0, "too_close_to_tell": 5}, "mean_difference": 0.015, "mean_absolute_difference_as_percent_of_the_mean_size": null, "mean_absolute_difference_in_changes_between_members_as_percent_of_their_mean_size": 50.0}}}]}